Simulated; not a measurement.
{"formula": "Sc2IrGe3", "space_group": "Cm", "property": "electric field gradients and quadrupole couplings", "method": {"name": "r²SCAN", "program": "dft", "known_error": "These runs use's own PAW data, which differ from the ground state's."}, "notes": ["The gradients are for atoms at rest. Vzz is the tensor's principal value of largest size. A coupling is the size of eQVzz/h, for the isotope's tabulated quadrupole moment Q (Stone, IAEA, INDC(NDS)-0833, 2021). A site's number counts its element's sites in the structure's order.", "Spin–orbit coupling is left out, which can move the gradients at and beside Ir. In our tests it moved some heavy elements' by next to nothing, and Bi's in Bi₂Se₃ by over half."], "caution": "Some of these results are doubtful; see the notes after them.", "structure": {"cell": {"a": 9.837, "b": 4.254, "c": 6.552, "beta": 129.26}, "sites": [["Sc", "2a", 0, 0, 0], ["Sc", "2a", 0.1154, 0, 0.6127], ["Ir", "2a", 0.3793, 0, 0.5763], ["Ge", "2a", 0.3907, 0, 0.2047], ["Ge", "2a", 0.6868, 0, 0.9516], ["Ge", "2a", 0.7273, 0, 0.4026]], "relaxed_in": "r²SCAN", "starting_structure": "a calculated one from the Alexandria database"}, "values": {"sites": {"Sc1": {"Vzz_1e21_V_per_m2": -1.58, "asymmetry": 0.26, "isotope": "45Sc", "quadrupole_coupling_size_MHz": 8.39, "highest_NQR_line_MHz": 1.79}, "Sc2": {"Vzz_1e21_V_per_m2": -4.08, "asymmetry": 0.48, "isotope": "45Sc", "quadrupole_coupling_size_MHz": 21.7, "highest_NQR_line_MHz": 4.54}, "Ir": {"Vzz_1e21_V_per_m2": -8.96, "asymmetry": 0.16, "Vzz_axis": "along b", "isotope": "191Ir", "quadrupole_coupling_size_MHz": 177, "highest_NQR_line_MHz": 88.8}, "Ge1": {"Vzz_1e21_V_per_m2": -7.11, "asymmetry": 0.21, "isotope": "73Ge", "quadrupole_coupling_size_MHz": 33.7, "highest_NQR_line_MHz": 5.6}, "Ge2": {"Vzz_1e21_V_per_m2": 6.59, "asymmetry": 0.86, "isotope": "73Ge", "quadrupole_coupling_size_MHz": 31.3, "highest_NQR_line_MHz": 4.88}, "Ge3": {"Vzz_1e21_V_per_m2": 14.9, "asymmetry": 0.96, "isotope": "73Ge", "quadrupole_coupling_size_MHz": 70.5, "highest_NQR_line_MHz": 10.8}}}, "ground_state": {"method": "r²SCAN", "program": "dft", "energy_above_hull_meV_per_atom": 105, "magnetic_order": "none"}, "notes_on_the_results": {"notes": ["By Löwdin's projections in the DFT code, Ir's d orbitals hold 8.13 electrons, and dxy + dx²−y² − (dxz + dyz)/2 − dz² is +0.01, with z along the axis of Vzz. These counts move charge from anions to cations, so they compare only between sites with like neighbours, and to about 0.03 electron. A positive imbalance makes Vzz more positive, but uneven p orbitals, which aren't counted, often outweigh it.", "The gradient at Ir is less sure than the known error says.", "At Sc1, Sc2, Ge1, Ge2 and Ge3, a coarser mesh of k-points may change the gradient by up to a quarter, or by 0.04 × 10²¹ V/m² where it is small.", "Where the asymmetry is near 1, Vzz's sign and axis say little."]}, "run_times": {"this_property": ["r²SCAN single point with electric field gradients (6 atoms, 3,840 k-points): 2.8 min on 4 vCPUs (Intel Xeon).", "r²SCAN single point with electric field gradients on a coarser k-mesh as a check (6 atoms, 1,792 k-points): 2.6 min on 4 vCPUs (Intel Xeon).", "r²SCAN single point (6 atoms, 864 k-points): 80 s on 4 vCPUs (Intel Xeon).", "Together these used 27 vCPU-minutes."]}}